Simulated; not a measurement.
{"formula": "Fe2TcBr8", "space_group": "C2/m", "property": "relaxed structure and formation energy", "method": {"name": "r²SCAN+U+rVV10 (U = 2.5 eV on Fe)", "program": "dft", "known_error": "On oxides and halides with a U in our tests, it missed measured formation enthalpies by 0.03 eV per atom and volumes by 2% on average. Its competing phases and elements may have used any of our builds. Put on one zero, their energies agreed within 0.13 meV per atom in nine of ten, but about one magnetic run in fifty ended in another state."}, "notes": ["The hull is built from a list of measured and predicted phases of these elements, in the same method. Most of those were relaxed by a learned potential and then loosely by DFT, which in a few left the potential's cell as it was.", "The energies of the metals with a U, and of O₂, F₂ and Cl₂, each have a shift that is fitted to measured formation enthalpies.", "The density takes Tc's mass number as 98.", "A label such as Br1 counts that element's sites, in the structure's order.", "The formation energy is relative to Fe's fitted energy, hcp Tc and solid Br₂.", "Our list of phases has no other structure of this formula, so none was compared.", "Technetium has no stable isotope, so this crystal is radioactive.", "Its gap is called direct or indirect in the zone of the magnetic cell, which is twice as large as the crystal's primitive cell and folds its bands.", "r²SCAN+U+rVV10 can choose the wrong magnetic order, or give one to a crystal that really has none."], "caution": "Some of these results are doubtful; see the notes after them.", "structure": {"cell": {"a": 13.624, "b": 7.518, "c": 6.32, "beta": 89.4}, "sites": [["Fe", "4i", 0.1663, 0, 0.5832], ["Tc", "2a", 0, 0, 0], ["Br", "4i", 0.1628, 0, 0.1904], ["Br", "4i", 0.3312, 0, 0.6802], ["Br", "8j", 0.0665, 0.2405, 0.7587]], "relaxed_in": "r²SCAN+U+rVV10 (U = 2.5 eV on Fe)", "before_relaxation": {"source": "a calculated one from the Alexandria database", "space_group": "C2/m", "cell": {"a": 12.636, "b": 9.809, "c": 6.22, "beta": 90.79}, "sites": [["Fe", "4i", 0.1752, 0, 0.6321], ["Tc", "2a", 0, 0, 0], ["Br", "4i", 0.1682, 0, 0.238], ["Br", "4i", 0.3541, 0, 0.7052], ["Br", "8j", 0.0812, 0.1925, 0.775]]}}, "values": {"formation_energy_eV_per_atom": -0.623, "energy_above_hull_meV_per_atom": 92, "band_gap_eV": 1.22, "gap_is_direct": false, "least_direct_gap_eV": 1.25, "density_g_per_cm3": 4.36, "volume_Å3_per_atom": 29.42, "magnetic_order": "antiferromagnetic", "kind_of_order_is_decided_in_this_method": true, "net_moment_μB_per_formula_unit": 0.0, "dimensions_of_bonding": 1, "is_polar": false, "nearest_neighbours_Å": {"Fe–Br": 2.33, "Tc–Br": 2.53}, "neighbours": {"Fe": "4 Br (1 at 2.33, 1 at 2.48 and 2 at 2.51 Å) [FeBr₄ tetrahedron, angles 92 to 115°]", "Tc": "6 Br at 2.53 Å [TcBr₆ octahedron]", "Br1": "1 Fe at 2.48 Å and 1 Tc at 2.53 Å (Fe–Br–Tc 120°)", "Br2": "1 Fe at 2.33 Å", "Br3": "1 Fe at 2.51 Å and 1 Tc at 2.53 Å (Fe–Br–Tc 87°)"}, "shortest_distances_of_other_pairs_Å": {"Fe–Tc": 3.46}, "lowest_mixture_of_other_formulas": [{"formula": "FeBr2", "space_group": "P-3m1", "share_of_atoms": 0.545, "formation_energy_eV_per_atom": -0.838, "structure_is_from": "the Materials Project"}, {"formula": "TcBr4", "space_group": "Pbca", "share_of_atoms": 0.455, "formation_energy_eV_per_atom": -0.566, "structure_is_from": "the Materials Project"}], "energy_above_that_mixture_meV_per_atom": 92}, "notes_on_the_results": {"notes": ["DFT reaches this structure both by itself and after a learned potential has taken the relaxation's first steps. No distortion of lower symmetry was looked for, except any that an order of spins or orbitals brings, so the crystal may be unstable against one.", "The crystal's relaxation moved far from the starting structure.", "Through its 4 Br, Fe shares an edge with 1 Tc, and a corner with 1 Tc. Through its 6 Br, Tc shares edges with 2 Fe, and corners with 2 Fe.", "The strongest bonds, judged by their lengths, form chains, and the shortest contact between those is Br–Br at 3.66 Å.", "Occupations of the d shells' natural orbitals, out of 1 for each spin, with U = 2.5 eV on Fe: Fe, majority 1.00 × 4, 0.99 and minority 0.94, 0.13, 0.10, 0.09, 0.04.", "The electrons with a U may settle in several states, and this is the lowest that a search found in this cell.", "The crystal has moments on Tc, which has no U, and in our tests on such compounds the gap in r²SCAN+U+rVV10 was typically a third of HSE06's."]}, "run_times": {"relaxation_and_ground_state": ["The learned potential PET-OMat, first guess at the structure, which DFT may not use (11 atoms): 10 s on 4 vCPUs (Intel Xeon).", "r²SCAN+U+rVV10 single point, 12 runs (11 atoms): from 11 s (30 k-points, light settings) to 51 s (30 k-points, spin-polarised, light settings) on 4 vCPUs (Intel Xeon), summing to 5.1 min.", "r²SCAN+U+rVV10 single point, 18 runs (spin-polarised, light settings): from 7 s (22 atoms, 12 k-points) to 28 s (22 atoms, 24 k-points) on 16 vCPUs (Intel Xeon), summing to 4.9 min.", "r²SCAN+U+rVV10 search for the lowest filling of the orbitals, 3 runs (9 k-points, spin-polarised, light settings): from 86 s (22 atoms) to 3.6 min (11 atoms) on 4 vCPUs (Intel Xeon), summing to 8.4 min.", "r²SCAN+U+rVV10 relaxation, 9 runs (spin-polarised): from 17 s (11 atoms, 30 k-points, 2 steps) to 51 s (11 atoms, 50 k-points, 10 steps) on 16 vCPUs (Intel Xeon), summing to 4.3 min.", "r²SCAN+U+rVV10 single point with band energies, 2 runs (22 atoms, 72 k-points, spin-polarised): 54 s (bands at 19 k-points) and 75 s (bands at 46 k-points) on 16 vCPUs (Intel Xeon).", "Together these used 4.0 vCPU-hours."]}}